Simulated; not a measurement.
{"formula": "BaLaGa3O7", "space_group": "Cmm2", "property": "relaxed structure and formation energy", "method": {"name": "r²SCAN", "program": "dft", "known_error": "On oxides and halides in our tests, it missed measured formation enthalpies by 0.07 eV per atom and volumes by 1% on average. Its competing phases and elements may have used any of our builds. Put on one zero, their energies agreed within 0.13 meV per atom in nine of ten, but about one magnetic run in fifty ended in another state."}, "notes": ["A learned potential took the relaxation's first steps, and DFT finished it. No distortion of lower symmetry was looked for, except any that an order of spins or orbitals brings, so the crystal may be unstable against one.", "The hull is built from a list of measured and predicted phases of these elements, in the same method. Most of those were relaxed by a learned potential and then loosely by DFT, which in a few left the potential's cell as it was.", "A label such as Ga1 counts that element's sites, in the structure's order.", "The formation energy is relative to bcc Ba, double hcp La, α-Ga and O₂ molecules.", "Our list of phases has no other structure of this formula, so none was compared.", "The gap in r²SCAN is typically 20 to 30% too narrow, by our tests."], "structure": {"cell": {"a": 11.473, "b": 11.628, "c": 5.42}, "sites": [["Ba", "4e", 0, 0.1625, 0], ["La", "4d", 0.3384, 0, 0.0168], ["Ga", "4c", 0.25, 0.25, 0.498], ["Ga", "4d", 0.1488, 0, 0.4743], ["Ga", "4e", 0, 0.3609, 0.5368], ["O", "2a", 0, 0, 0.3565], ["O", "2b", 0, 0.5, 0.7061], ["O", "4d", 0.1596, 0, 0.8051], ["O", "4e", 0, 0.3748, 0.2037], ["O", "8f", 0.1274, 0.2955, 0.6927], ["O", "8f", 0.2166, 0.123, 0.3021]], "relaxed_in": "r²SCAN", "before_relaxation": {"source": "a calculated one from the Alexandria database", "space_group": "Cmm2", "cell": {"a": 11.55, "b": 11.774, "c": 5.484}, "sites": [["Ba", "4e", 0, 0.1632, 0], ["La", "4d", 0.3378, 0, 0.0191], ["Ga", "4c", 0.25, 0.25, 0.4964], ["Ga", "4d", 0.1491, 0, 0.475], ["Ga", "4e", 0, 0.3618, 0.5371], ["O", "2a", 0, 0, 0.3539], ["O", "2b", 0, 0.5, 0.7115], ["O", "4d", 0.1609, 0, 0.8053], ["O", "4e", 0, 0.3767, 0.204], ["O", "8f", 0.1272, 0.2948, 0.6921], ["O", "8f", 0.2173, 0.1226, 0.2999]]}}, "values": {"formation_energy_eV_per_atom": -2.674, "energy_above_hull_meV_per_atom": 0, "cohesive_energy_eV_per_atom": 5.54, "band_gap_eV": 4.05, "gap_is_direct": true, "least_direct_gap_eV": 4.05, "density_g_per_cm3": 5.49, "volume_Å3_per_atom": 15.06, "magnetic_order": "none", "dimensions_of_bonding": 3, "is_polar": true, "nearest_neighbours_Å": {"Ga–O": 1.8, "La–O": 2.35, "Ba–O": 2.7}, "neighbours": {"Ba": "8 O (4 at 2.70, 2 at 2.84 and 2 at 3.01 Å)", "La": "8 O (6 at 2.35 to 2.57 and 2 at 2.98 Å)", "Ga1, Ga2 and Ga3": "4 O at 1.80 to 1.88 Å [GaO₄ tetrahedron, angles 98 to 119°]", "O1": "2 Ga at 1.82 Å (139° apart) and 2 Ba at 2.70 Å", "O2": "2 Ga at 1.86 Å (121° apart) and 2 La at 2.50 Å", "O3": "1 Ga at 1.80 Å, 1 La at 2.35 Å and 2 Ba at 2.84 Å", "O4": "1 Ga at 1.81 Å, 2 La at 2.57 Å and 1 Ba at 2.70 Å", "O5": "2 Ga at 1.84 and 1.85 Å (117° apart), 1 Ba at 2.70 Å and 1 La at 2.98 Å", "O6": "2 Ga at 1.86 and 1.88 Å (114° apart), 1 La at 2.53 Å and 1 Ba at 3.01 Å"}, "shortest_distances_of_other_pairs_Å": {"Ga–Ga": 3.13, "La–Ga": 3.3, "Ba–Ga": 3.41, "La–La": 3.71, "Ba–Ba": 3.78}, "lowest_mixture_of_other_formulas": [{"formula": "BaGa2O4", "space_group": "Cmc2_1", "share_of_atoms": 0.583, "formation_energy_eV_per_atom": -2.454, "structure_is_by_analogy": true}, {"formula": "LaGaO3", "space_group": "Pnma", "share_of_atoms": 0.417, "formation_energy_eV_per_atom": -2.966, "structure_is_from": "the Materials Project"}], "energy_above_that_mixture_meV_per_atom": -7}, "notes_on_the_results": {"notes": ["Through its 8 O, Ba shares a face with 1 Ba, edges with 4 La and 3 Ga, and corners with 7 Ga. Through its 8 O, La shares a face with 1 La, edges with 4 Ba and 3 Ga, and corners with 7 Ga. Through its 4 O, Ga1 shares corners with 4 Ba, 4 La and 4 Ga (Ga–O–Ga 114 to 117°). Through its 4 O, Ga2 shares edges with 2 Ba and 1 La, and corners with 2 Ba, 1 La and 3 Ga (Ga–O–Ga 114 to 139°). Through its 4 O, Ga3 shares edges with 1 Ba and 2 La, and corners with 1 Ba, 2 La and 3 Ga (Ga–O–Ga 117 to 121°).", "The relaxed crystal is itself among the listed phases, one from Alexandria.", "No moments survive from a start with parallel spins.", "The band gap is direct, at Γ. The valence bands are as high at the zone-boundary point k = (0.5, 0.5, 0), to within 0.01 eV. Here k is in the reciprocal axes of the conventional cell."]}, "run_times": {"relaxation_and_ground_state": ["The learned potential PET-MAD, first guess at the structure, which DFT may not use (24 atoms): 12 s on 4 vCPUs (AMD EPYC).", "r²SCAN single point (24 atoms, 24 k-points, spin-polarised): 40 s on 4 vCPUs (Intel Xeon).", "r²SCAN single point (24 atoms, 128 k-points): 23 s on 16 vCPUs (Intel Xeon).", "r²SCAN relaxation (24 atoms, 24 k-points, 5 steps): 35 s on 4 vCPUs (Intel Xeon).", "r²SCAN single point with band energies (24 atoms, 24 k-points, bands at 48 k-points): 21 s on 16 vCPUs (AMD EPYC).", "r²SCAN single point with band energies, 2 runs (24 atoms, 24 k-points): 16 s (bands at 11 k-points) and 25 s (bands at 8 k-points) on 4 vCPUs (Intel Xeon).", "Together these used 20 vCPU-minutes."]}}